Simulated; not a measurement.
{"formula": "CsVSe3", "space_group": "C222_1", "property": "electric field gradients and quadrupole couplings", "method": {"name": "r²SCAN+rVV10", "program": "dft", "known_error": "In our tests on 74 crystals, 83 quadrupole couplings of various elements lay typically 10% from the measured ones, and within 25% four times in five, though small ones can be far off."}, "notes": ["The gradients are for atoms at rest. Vzz is the tensor's principal value of largest size. A coupling is the size of eQVzz/h, for the isotope's tabulated quadrupole moment Q (Stone, IAEA, INDC(NDS)-0833, 2021). A site's number counts its element's sites in the structure's order."], "caution": "Some of these results are doubtful; see the notes after them.", "values": {"sites": {"Cs": {"Vzz_1e21_V_per_m2": 2.41, "asymmetry": 0.78, "isotope": "133Cs", "quadrupole_coupling_size_MHz": 0.2, "highest_NQR_line_MHz": 0.04}, "V": {"Vzz_1e21_V_per_m2": -3.08, "asymmetry": 0.65, "Vzz_axis": "at 44° to its shortest bond (to Se)", "isotope": "51V", "quadrupole_coupling_size_MHz": 3.87, "highest_NQR_line_MHz": 0.793}, "Se1": {"Vzz_1e21_V_per_m2": -13.7, "asymmetry": 0.52}, "Se2": {"Vzz_1e21_V_per_m2": 14.4, "asymmetry": 0.52}}}, "structure": {"cell": {"a": 7.445, "b": 13.041, "c": 5.745}, "sites": [["Cs", "4b", 0, 0.1755, 0.25], ["V", "4a", 0.5541, 0, 0], ["Se", "4b", 0, 0.6498, 0.25], ["Se", "8c", 0.2371, 0.426, 0.2732]], "relaxed_in": "r²SCAN+rVV10", "starting_structure": "a calculated one from the Open Quantum Materials Database"}, "ground_state": {"method": "r²SCAN+rVV10", "program": "dft", "energy_above_hull_meV_per_atom": 13, "magnetic_order": "none"}, "notes_on_the_results": {"notes": ["By Löwdin's projections, V's d orbitals hold 3.78 electrons, and dxy + dx²−y² − (dxz + dyz)/2 − dz² is −0.15, with z along the axis of Vzz. These counts move charge from anions to cations, so they compare only between sites with like neighbours, and to about 0.03 electron. A positive imbalance makes Vzz more positive, but uneven p orbitals, which aren't counted, often outweigh it.", "At Cs, Se1 and Se2, a coarser mesh of k-points may change the gradient by up to a quarter, or by 0.04 × 10²¹ V/m² where it is small."]}, "run_times": {"this_property": ["r²SCAN+rVV10 single point with electric field gradients, 2 runs (10 atoms): 49 s (720 k-points) and 78 s (1,536 k-points) on 16 vCPUs (Intel Xeon).", "r²SCAN+rVV10 single point (10 atoms, 320 k-points): 37 s on 16 vCPUs (Intel Xeon).", "Together these used 44 vCPU-minutes."]}}